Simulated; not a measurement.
{"formula": "Ag2RhV2Se6", "space_group": "P-1", "property": "effective masses", "method": {"name": "r²SCAN without spin–orbit coupling or phonons, as the bare bands' conductivity masses, averaged over each edge's carriers at 300 K", "program": "The DFT code and BoltzTraP2 26.3.1", "known_error": "We have no test on magnets, whose masses depend strongly on the functional."}, "notes": ["A carrier's mass is the harmonic mean over directions.", "The distance to the next band is the least at one k-point, among the states within 0.1 eV of the edge.", "A density-of-states mass is that of one band with both spins which would hold as many carriers.", "The moments are held in their order, which a real crystal may have lost at 300 K. Another order, even of nearly the same energy, can halve or double a heavy mass.", "Coordinates of k are in the reciprocal axes of the conventional cell.", "The remaining notes are on the crystal's structure and ground state.", "r²SCAN can choose the wrong magnetic order, or give one to a crystal that really has none."], "caution": "Some of these results are doubtful; see the notes after them.", "structure": {"cell": {"a": 6.036, "b": 6.133, "c": 7.757, "alpha": 78.2, "beta": 89.16, "gamma": 63.55}, "sites": [["Ag", "2i", 0.2904, 0.8595, 0.5075], ["Rh", "1a", 0, 0, 0], ["V", "2i", 0.2785, 0.3333, 0.9958], ["Se", "2i", 0.0457, 0.5994, 0.2114], ["Se", "2i", 0.3158, 0.7226, 0.8336], ["Se", "2i", 0.369, 0.9281, 0.189]], "relaxed_in": "r²SCAN", "starting_structure": "a calculated one from the Alexandria database"}, "values": {"electron_mass_mₑ": 2.4, "electron_masses_by_direction_mₑ": {"at 19° from a": 1.6, "at 13° from [1−10]": 2.1, "at 7° from the normal to the ab plane": 6.0}, "electron_density_of_states_mass_mₑ": 2.0, "effective_density_of_conduction_states_at_300_K_per_cm3": 7e+19, "conduction_bottom_at": "zone-boundary point k = (0, 0.5, 0.5)", "distance_to_the_next_conduction_band_of_its_spin_eV": 0.07, "distance_to_the_conduction_bottom_of_the_other_spin_eV": 0.53, "hole_mass_mₑ": 0.75, "hole_masses_by_direction_mₑ": {"at 5° from [110]": 0.33, "at 16° from [1−10]": 1.5, "at 9° from c": 3.2}, "hole_density_of_states_mass_mₑ": 0.68, "effective_density_of_valence_states_at_300_K_per_cm3": 1.4e+19, "valence_top_at": "zone-boundary point k = (0, 0, 0.5)", "distance_to_the_next_valence_band_of_its_spin_eV": 0.21, "distance_to_the_valence_top_of_the_other_spin_eV": 0.16}, "ground_state": {"method": "r²SCAN", "program": "dft", "energy_above_hull_meV_per_atom": 41, "magnetic_order": "ferromagnetic"}, "notes_on_the_results": {"notes": ["HSE06 puts the conduction bottom near k = (0.34, 0.23, 0.05), so the electrons' masses may differ from these.", "The gap of these bands, 0.38 eV, is well under HSE06's, 0.75, but HSE06 can overstate the gaps of such compounds, so either may be the nearer.", "The real crystal may be a metal, without these band edges.", "The remaining notes are on the crystal's structure and ground state.", "The crystal's relaxation began in space group C2/m with 11 atoms in the primitive cell, and didn't keep that symmetry.", "Without a U, the gap in r²SCAN of a compound with moments on an open d shell can be several times too narrow."]}, "run_times": {"this_property": ["r²SCAN single point with band energies, 5 runs (11 atoms, 168 k-points, spin-polarised): from 2.5 min (bands at 123 k-points) to 3.6 min (bands at 290 k-points) on 4 vCPUs (Intel Xeon), summing to 15 min.", "BoltzTraP2, band interpolation and Boltzmann transport (11 atoms, 7 bands, 638 irreducible k-points): 16 s on 4 vCPUs (AMD EPYC).", "Together these used 61 vCPU-minutes."]}}